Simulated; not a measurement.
{"formula": "LiFe2Cl6", "space_group": "C2", "property": "relaxed structure and formation energy", "method": {"name": "r²SCAN+U+rVV10 (U = 2.5 eV on Fe)", "program": "dft", "known_error": "On oxides and halides with a U in our tests, it missed measured formation enthalpies by 0.03 eV per atom and volumes by 2% on average. Its competing phases and elements may have used any of our builds. Put on one zero, their energies agreed within 0.13 meV per atom in nine of ten, but about one magnetic run in fifty ended in another state."}, "notes": ["A learned potential took the relaxation's first steps, and DFT finished it. No distortion of lower symmetry was looked for, except any that an order of spins or orbitals brings, so the crystal may be unstable against one.", "The hull is built from a list of measured and predicted phases of these elements, in the same method. Most of those were relaxed by a learned potential and then loosely by DFT, which in a few left the potential's cell as it was.", "The energies of the metals with a U, and of O₂, F₂ and Cl₂, each have a shift that is fitted to measured formation enthalpies.", "A label such as Li1 counts that element's sites, in the structure's order.", "The formation energy is relative to bcc Li, Fe's fitted energy and Cl₂'s fitted energy.", "In our tests on five chlorides and bromides, the gap in r²SCAN with a U was up to 1.5 eV too narrow.", "r²SCAN+U+rVV10 can choose the wrong magnetic order, or give one to a crystal that really has none.", "With a U, an order of the d orbitals can distort a crystal far more than it really does."], "caution": "Some of these results are doubtful; see the notes after them.", "structure": {"cell": {"a": 12.239, "b": 11.048, "c": 6.395, "beta": 100.33}, "sites": [["Li", "2a", 0, 0, 0], ["Li", "2b", 0, 0.2004, 0.5], ["Fe", "4c", 0.1934, 0.5137, 0.5541], ["Fe", "4c", 0.2063, 0.7016, 0.0466], ["Cl", "4c", 0.1076, 0.1795, 0.8616], ["Cl", "4c", 0.1183, 0.8541, 0.8618], ["Cl", "4c", 0.1238, 0.0177, 0.3776], ["Cl", "4c", 0.1286, 0.353, 0.3743], ["Cl", "4c", 0.1286, 0.6773, 0.3662], ["Cl", "4c", 0.1311, 0.5202, 0.8625]], "relaxed_in": "r²SCAN+U+rVV10 (U = 2.5 eV on Fe)", "before_relaxation": {"source": "a calculated one from the Alexandria database", "space_group": "C2/c", "cell": {"a": 13.482, "b": 13.801, "c": 6.263, "beta": 112.73}, "sites": [["Li", "4e", 0, 0.2132, 0.25], ["Fe", "8f", 0.2257, 0.4169, 0.3321], ["Cl", "8f", 0.1015, 0.1112, 0.5729], ["Cl", "8f", 0.1142, 0.3065, 0.1124], ["Cl", "8f", 0.1862, 0.4318, 0.6618]]}}, "values": {"formation_energy_eV_per_atom": -1.261, "energy_above_hull_meV_per_atom": 74, "band_gap_eV": 1.36, "gap_is_direct": false, "least_direct_gap_eV": 1.42, "density_g_per_cm3": 2.59, "volume_Å3_per_atom": 23.63, "magnetic_order": "antiferromagnetic", "kind_of_order_is_decided_in_this_method": false, "net_moment_μB_per_formula_unit": 0.0, "dimensions_of_bonding": 3, "is_polar": true, "nearest_neighbours_Å": {"Fe–Cl": 2.18, "Li–Cl": 2.44}, "neighbours": {"Li1 and Li2": "6 Cl at 2.44 to 2.72 Å [LiCl₆ octahedron, uneven bonds, angles 82 to 97°]", "Fe1": "4 Cl (1 at 2.18, 1 at 2.20 and 2 at 2.24 Å) [FeCl₄ tetrahedron]", "Fe2": "4 Cl (1 at 2.22, 1 at 2.26 and 2 at 2.42 Å) [FeCl₄ tetrahedron, angles 98 to 126°]", "Cl1 and Cl3": "1 Fe at 2.20 to 2.26 Å and 2 Li at 2.46 to 2.72 Å", "Cl2 and Cl4": "1 Fe at 2.18 to 2.22 Å and 1 Li at 2.44 to 2.53 Å", "Cl5 and Cl6": "2 Fe at 2.24 to 2.42 Å (107 to 113° apart)"}, "shortest_distances_of_other_pairs_Å": {"Fe–Fe": 3.75, "Li–Li": 3.89}, "lowest_mixture_of_other_formulas": [{"formula": "LiFe3Cl8", "space_group": "C2/m", "share_of_atoms": 0.444, "formation_energy_eV_per_atom": -1.306, "structure_is_by_analogy": true}, {"formula": "FeCl3", "space_group": "R-3", "share_of_atoms": 0.296, "formation_energy_eV_per_atom": -1.054, "structure_is_from": "the Materials Project"}, {"formula": "Li2FeCl4", "space_group": "Imma", "share_of_atoms": 0.259, "formation_energy_eV_per_atom": -1.707, "structure_is_from": "the Materials Project"}], "energy_above_that_mixture_meV_per_atom": 74}, "notes_on_the_results": {"notes": ["The crystal's relaxation moved far from the starting structure.", "The crystal's relaxation began in space group C2/c with 18 atoms in the primitive cell, and didn't keep that symmetry.", "Through its 6 Cl, each Li shares edges with 2 Li, and corners with 6 Fe. Through its 4 Cl, each Fe shares corners with 3 Li and 2 Fe (Fe–Cl–Fe 107 to 113°).", "No other structure of this formula was found to lie lower.", "The magnetic order is undecided, since the lowest states are too close to rank with confidence.", "The gap depends on the order: in r²SCAN+U+rVV10 and on the same k-points, another state, with a net moment of 1.0 μB per formula unit, has a gap that is 0.05 eV narrower.", "Occupations of the d shells' natural orbitals, out of 1 for each spin, with U = 2.5 eV on Fe: Fe1, majority 1.00 × 5 and minority 0.25, 0.24, 0.23, 0.13, 0.12; Fe2, majority 1.00 × 2, 0.99 × 3 and minority 0.99, 0.13, 0.09, 0.06, 0.05.", "The electrons with a U may settle in several states, and this is the lowest that a search found in this cell. The orbitals with a U have less symmetry than the starting structure, and the atoms were free to follow.", "The band gap is indirect, from the zone-boundary point k = (1, 0, 0) to the zone-boundary point k = (0, 0, 0.5). The least direct gap lies at the zone-boundary point k = (0.5, 0.5, −0.5). Here k is in the reciprocal axes of the conventional cell."]}, "run_times": {"relaxation_and_ground_state": ["The learned potential PET-OMat, first guess at the structure, which DFT may not use (18 atoms): 11 s on 4 vCPUs (AMD EPYC).", "r²SCAN+U+rVV10 single point (18 atoms, 24 k-points, spin-polarised): 57 s on 16 vCPUs (Intel Xeon).", "r²SCAN+U+rVV10 search for the lowest filling of the orbitals, 3 runs (18 atoms, 9 k-points, spin-polarised, light settings): 3.9 to 8.2 min each on 4 vCPUs (Intel Xeon), summing to 17 min.", "r²SCAN+U+rVV10 single point, 30 runs (spin-polarised): from 9 s (18 atoms, 24 k-points, light settings) to 61 s (36 atoms, 36 k-points, light settings) on 16 vCPUs, summing to 14 min.", "r²SCAN+U+rVV10 single point, 3 runs (18 atoms, light settings): from 23 s (24 k-points) to 56 s (12 k-points, spin-polarised) on 4 vCPUs (Intel Xeon), summing to 1.8 min.", "r²SCAN+U+rVV10 relaxation, 7 runs (18 atoms, spin-polarised): from 21 s (24 k-points, 2 steps) to 3.6 min (36 k-points, 13 steps) on 16 vCPUs (Intel Xeon), summing to 11 min.", "r²SCAN+U+rVV10 single point with band energies, 3 runs (18 atoms, 90 k-points, spin-polarised): from 37 s (bands at 17 k-points) to 2.9 min (bands at 139 k-points) on 16 vCPUs, summing to 5.7 min.", "Together these used 9.6 vCPU-hours."]}}